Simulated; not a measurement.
{"material": "ZrO2 with La on 6.25% of the cation sites and F on 3.12% of the anion sites, stress-free", "series": ["Fluorite oxides with 2 La on cation sites and 2 F on anion sites, in a cell of 32 formula units, stress-free: the host changes", "ZrO2 with 2 X on cation sites and 2 F on anion sites, in a cell of 32 formula units, stress-free: the element X changes", "ZrO2 with n La on cation sites and n F on anion sites, in a cell of 32 formula units, stress-free: the number n changes", "ZrO2 with 2 La on cation sites and 2 X on anion sites, in a cell of 32 formula units, stress-free: the element X changes"], "method": "Plane-wave PAW DFT in our DFT code, with static nuclei, in a neutral periodic cell of 32 formula units, Zr30La2O62F2. Structures were searched with the learned potential PET-MAD, which also proposed the steps, and relaxed on r²SCAN+rVV10's forces at the k-point (¼, ¼, ¼). Values in r²SCAN, PBEsol and LDA are each relaxed again in that functional, on its own lattice, and HSE06's are single points on the r²SCAN+rVV10 structures. Energies, gaps and charges are taken on four k-points that include Γ, after a search for lower electronic states, which also tries spin in the main method, and in the others if the gap is narrow. A gap is between the last filled and the first empty level there, a defect's included. The smooth cutoff is centred at 570 eV, or 510 eV in HSE06. The cell's edges are free and its angles held. The polar phase's long axis is a, its polar and spacer layers alternate along b, and its polar axis is c. Space groups are those of the pure oxides. The starting state was tested for a plateau by relaxing its atoms further, towards 0.001 eV/Å, and then its cell if they moved, and any fall of over 0.5 meV per formula unit was kept. The reversed states and any minimum on a route weren't tested so. The cations are in one fixed quasi-random arrangement. Coordinations are Hoppe's effective ones, with their weighted bond lengths. The dopants' and vacancies' sites aren't searched again in the reversed state, so it can differ in energy. Uniform reversal is a climbing elastic band on which the rows of anions along c are held in step, as is the ions' net shift along a and b. The atoms are otherwise free. A barrier is its top over the starting state. That top wasn't tested for a second unstable direction, so a lower way may lie beside it. The polarisation is half the charge that a reversal moves along c, by Berry phases. Those phases, and the images' and the reversed state's energies, are at (¼, ¼, ¼). The steepest slope is the field along c at which the band's own path would run downhill throughout. Nothing is relaxed in a field, so it only estimates the intrinsic coercive field. Real films switch by nuclei and moving walls, at lower fields. The free path holds no atoms, and its barrier depends on the cell's size. It was searched with PET-MAD, on which its way between the saddles rests. The other methods have only the saddle that is highest in the main one.", "known_errors": ["The checks against measurements give mean differences, for r²SCAN+rVV10 unless another method is named. Our marks were set beforehand. A value's is in brackets, and changes between compositions or stresses have to be within 50% of their size, with 80% going the right way.", "The polarisation by the tetragonal route, against spontaneous ones inferred from Y-doped HfO2 films: 12% off on 3 values (mark 20%). This met our marks.", "That polarisation, against √3 times the remanent one of (111) HfO2 films with Ce, Y or Zr: 2.1 times as large on 5 values (mark 20%); the changes are 46% off; 2 of 2 go the right way. This missed our marks. A remanent value counts only the part of a film that is polar and switches.", "The steepest slope of a uniform reversal's energy against its polarisation, on the route where it's least, against the coercive fields along c of (111) HfO2 films with Ce, Y or Zr: 7.7 times as large on 5 values (mark 50%). This missed our marks. Films switch by nuclei and moving walls.", "Barriers have no measured values. Other dopants weren't checked, nor the effects of vacancies or strain.", "VASP's r²SCAN+rVV10 differs by 4% on 22 barriers (of 74 meV per formula unit on average).", "In undoped crystals, on 24 barriers (of 106 meV per formula unit on average), the differences from the RPA are 5% for r²SCAN+rVV10, 7% for r²SCAN, 5% for PBEsol, 9% for LDA and 12% for HSE06.", "The free path is searched twice, the second time harder, and the lower sound one is kept. ", "Our DFT code warns that the Berry phases' mesh is coarse, but 2×2×4 k-points changed 15 polarisations by 0.3% at most.", "Another quasi-random arrangement of the dopants changed 48 uniform barriers by 11% on average, and 37 meV per formula unit at most."], "starting_state": {"r²SCAN+rVV10": {"a_b_c_A": [5.308, 5.104, 5.13], "volume_per_cation_site_A3": 34.75, "by_element": {"La": {"coordination": 6.9, "bond_A": 2.375, "bader_charge_e": 2.17}, "Zr": {"coordination": 6.7, "bond_A": 2.147, "bader_charge_e": 2.69}, "O": {"coordination": 3.3, "bond_A": 2.152, "bader_charge_e": -1.34}, "F": {"coordination": 2.8, "bond_A": 2.22, "bader_charge_e": -0.81}}, "mean_anion_shifts_from_fluorite_A": {"tetragonal_along_a": 0.356, "polar_along_c": 0.273, "antipolar_along_c": 0.268}}, "gap_eV": {"r²SCAN+rVV10": 4.38, "HSE06": 5.5}}, "uniform_reversal": {"by the tetragonal structure": {"motion": "The threefold oxygens go back through their fluorite sites, and the same layers end polar.", "barrier_meV_per_formula_unit": {"r²SCAN+rVV10": 37.9, "r²SCAN": 37.0, "PBEsol": 35.8, "LDA": 32.7, "HSE06": 37.3}, "polarisation_uC_per_cm2": {"r²SCAN+rVV10": 47.6, "r²SCAN": 45.6, "PBEsol": 48.2, "LDA": 49.9}, "steepest_slope_as_a_field_there_and_back_MV_per_cm": {"r²SCAN+rVV10": [8.1, 7.4], "r²SCAN": [7.8, 6.7], "PBEsol": [7.8, 7.3], "LDA": [7.5, 7.1]}, "reversed_state's_energy_meV_per_formula_unit": {"r²SCAN+rVV10": 13.4, "r²SCAN": 13.6, "PBEsol": 12.0, "LDA": 11.6}, "r²SCAN+rVV10": {"tetragonal_minimum": "yes", "anions'_mean_travel_against_the_cations_A": 0.544, "effective_charge_of_an_anion_over_that_travel_e": -1.9, "images": {"charge_switched_uC_per_cm2": [0.0, 6.6, 13.2, 20.4, 28.4, 37.4, 47.5, 58.8, 70.5, 75.9, 82.1, 88.7, 95.2], "energy_meV_per_formula_unit": [0.0, 5.1, 16.2, 26.7, 30.7, 27.2, 23.8, 30.2, 37.8, 36.0, 28.5, 18.3, 13.4], "largest_force_left_eV_per_A": 0.04}}, "top": {"r²SCAN+rVV10": {"a_b_c_A": [5.281, 5.123, 5.143], "volume_per_cation_site_A3": 34.79, "by_element": {"La": {"coordination": 7.5, "bond_A": 2.39, "bader_charge_e": 2.17}, "Zr": {"coordination": 6.3, "bond_A": 2.14, "bader_charge_e": 2.69}, "O": {"coordination": 3.2, "bond_A": 2.147, "bader_charge_e": -1.35}, "F": {"coordination": 2.9, "bond_A": 2.235, "bader_charge_e": -0.81}}, "mean_anion_shifts_from_fluorite_A": {"tetragonal_along_a": 0.305, "polar_along_c": -0.121, "antipolar_along_c": -0.101}}, "gap_eV": {"r²SCAN+rVV10": 4.56, "HSE06": 5.7}}}, "with the layers changing roles": {"motion": "The spacer layers turn polar as the polar ones turn into spacers. Halfway is the Pbcn structure, or the tetragonal one where the antipolar shift vanishes.", "barrier_meV_per_formula_unit": {"r²SCAN+rVV10": 48.0, "r²SCAN": 45.9, "PBEsol": 45.8, "HSE06": 45.8}, "polarisation_uC_per_cm2": {"r²SCAN+rVV10": 48.1, "r²SCAN": 45.8, "PBEsol": 48.6, "LDA": 50.5}, "steepest_slope_as_a_field_there_and_back_MV_per_cm": {"r²SCAN+rVV10": [8.4, 4.8], "r²SCAN": [8.4, 4.2], "PBEsol": [8.7, 4.3], "LDA": [7.9, 4.5]}, "reversed_state's_energy_meV_per_formula_unit": {"r²SCAN+rVV10": 30.7, "r²SCAN": 29.7, "PBEsol": 30.4, "LDA": 32.3}, "antipolar_shift_near_halfway_A": {"r²SCAN+rVV10": 0.02, "r²SCAN": 0.04, "PBEsol": 0.02, "LDA": 0.01}, "r²SCAN+rVV10": {"anions'_mean_travel_against_the_cations_A": 0.542, "effective_charge_of_an_anion_over_that_travel_e": -1.92, "images": {"charge_switched_uC_per_cm2": [0.0, 4.8, 9.0, 12.5, 17.7, 23.9, 31.5, 42.7, 55.3, 63.6, 70.7, 77.9, 84.4, 90.5, 96.2], "energy_meV_per_formula_unit": [0.0, 2.9, 9.0, 15.3, 24.1, 31.3, 34.0, 32.9, 38.4, 46.0, 48.1, 45.4, 40.0, 33.8, 30.7], "largest_force_left_eV_per_A": 0.07}}, "top": {"r²SCAN+rVV10": {"a_b_c_A": [5.301, 5.129, 5.135], "volume_per_cation_site_A3": 34.9, "by_element": {"La": {"coordination": 7.4, "bond_A": 2.39, "bader_charge_e": 2.17}, "Zr": {"coordination": 6.3, "bond_A": 2.138, "bader_charge_e": 2.69}, "O": {"coordination": 3.1, "bond_A": 2.143, "bader_charge_e": -1.35}, "F": {"coordination": 3.6, "bond_A": 2.328, "bader_charge_e": -0.82}}, "mean_anion_shifts_from_fluorite_A": {"tetragonal_along_a": 0.312, "polar_along_c": -0.122, "antipolar_along_c": 0.113}}, "gap_eV": {"r²SCAN+rVV10": 4.58, "HSE06": 5.71}}}, "across the cation planes": {"motion": "The threefold oxygens go on through a plane of cations, by the Pbcm structure. That moves charge the opposite way to the other two routes.", "barrier_meV_per_formula_unit": {"r²SCAN+rVV10": 133.4, "r²SCAN": 144.3, "PBEsol": 136.4, "LDA": 136.4, "HSE06": 163.5}, "polarisation_uC_per_cm2": {"r²SCAN+rVV10": 66.4, "r²SCAN": 67.8, "PBEsol": 66.5, "LDA": 66.6}, "steepest_slope_as_a_field_there_and_back_MV_per_cm": {"r²SCAN+rVV10": [14.1, 13.4], "r²SCAN": [14.7, 14.1], "PBEsol": [14.7, 14.0], "LDA": [15.2, 14.3]}, "reversed_state's_energy_meV_per_formula_unit": {"r²SCAN+rVV10": 5.5, "r²SCAN": 5.6, "PBEsol": 4.8, "LDA": 5.1}, "r²SCAN+rVV10": {"anions'_mean_travel_against_the_cations_A": 0.733, "effective_charge_of_an_anion_over_that_travel_e": -1.96, "images": {"charge_switched_uC_per_cm2": [0.0, 8.0, 17.8, 30.9, 47.2, 66.5, 85.7, 102.3, 115.1, 124.7, 132.8], "energy_meV_per_formula_unit": [0.0, 7.4, 30.3, 69.4, 112.6, 133.3, 113.2, 71.6, 34.7, 12.8, 5.5], "largest_force_left_eV_per_A": 0.03}}, "top": {"r²SCAN+rVV10": {"a_b_c_A": [5.326, 5.045, 5.063], "volume_per_cation_site_A3": 34.01, "by_element": {"La": {"coordination": 6.9, "bond_A": 2.385, "bader_charge_e": 2.16}, "Zr": {"coordination": 6.1, "bond_A": 2.128, "bader_charge_e": 2.67}, "O": {"coordination": 3.0, "bond_A": 2.121, "bader_charge_e": -1.34}, "F": {"coordination": 2.6, "bond_A": 2.265, "bader_charge_e": -0.82}}, "mean_anion_shifts_from_fluorite_A": {"tetragonal_along_a": 0.369, "polar_along_c": 0.632, "antipolar_along_c": 0.632}}, "gap_eV": {"r²SCAN+rVV10": 4.41, "HSE06": 5.44}}}}, "easiest_uniform_route": {"r²SCAN+rVV10": "by the tetragonal structure", "r²SCAN": "by the tetragonal structure", "PBEsol": "by the tetragonal structure", "LDA": "by the tetragonal structure", "HSE06": "by the tetragonal structure"}, "lowest_free_path_found": {"search": "PET-MAD relaxed 14 paths, towards 3 reversed states. The one that was kept, by its r²SCAN+rVV10 top, began as the route by the tetragonal structure, taken as a moving front. It has 2 high summits in PET-MAD, of which r²SCAN+rVV10 refined 1.", "barrier_meV_per_formula_unit": {"r²SCAN+rVV10": 35.6, "r²SCAN": 34.7, "PBEsol": 33.4, "LDA": 30.0, "HSE06": 34.5}, "note": "Its rows of oxygen are in step at its top, as at a saddle of uniform reversal, though a single atom can lead the motion there. That top is lower than the bands above found.", "r²SCAN+rVV10": {"barrier_eV_per_cell": 1.14, "rows_of_oxygen_at_the_top": {"under a fifth of the way": 0, "on their way": 7, "over four fifths of the way": 1}}, "top": {"r²SCAN+rVV10": {"a_b_c_A": [5.285, 5.12, 5.147], "volume_per_cation_site_A3": 34.82, "by_element": {"La": {"coordination": 7.6, "bond_A": 2.396, "bader_charge_e": 2.17}, "Zr": {"coordination": 6.4, "bond_A": 2.14, "bader_charge_e": 2.69}, "O": {"coordination": 3.2, "bond_A": 2.147, "bader_charge_e": -1.35}, "F": {"coordination": 2.9, "bond_A": 2.228, "bader_charge_e": -0.81}}, "mean_anion_shifts_from_fluorite_A": {"tetragonal_along_a": 0.309, "polar_along_c": -0.13, "antipolar_along_c": -0.11}}, "gap_eV": {"r²SCAN+rVV10": 4.52, "HSE06": 5.66}}}, "changes": {"from": "ZrO2, stress-free", "the barrier to uniform reversal by the tetragonal structure, in meV per formula unit": {"r²SCAN+rVV10": -4.3, "r²SCAN": -3.8, "PBEsol": -5.7, "LDA": -6.3, "HSE06": -3.8, "methods_agree_on_the_sign": "yes"}, "the barrier to uniform reversal with the layers changing roles, in meV per formula unit": "Not compared, as the two cases' bands pass by different structures halfway.", "the barrier to uniform reversal across the cation planes, in meV per formula unit": {"r²SCAN+rVV10": 4.3, "r²SCAN": 1.9, "PBEsol": 1.6, "LDA": 5.7, "HSE06": -0.3, "methods_agree_on_the_sign": "too close to tell"}, "the barrier on the lowest free path found, in meV per formula unit": {"r²SCAN+rVV10": -6.6, "r²SCAN": -6.1, "PBEsol": -8.2, "LDA": -8.3, "HSE06": -6.4, "methods_agree_on_the_sign": "yes"}, "the polarisation that reverses by the tetragonal structure, in μC/cm²": {"r²SCAN+rVV10": -6.1, "r²SCAN": -6.1, "PBEsol": -6.3, "LDA": -6.5, "methods_agree_on_the_sign": "yes"}, "the polarisation that reverses across the cation planes, in μC/cm²": {"r²SCAN+rVV10": -0.1, "r²SCAN": 0.0, "PBEsol": 0.3, "LDA": 0.5, "methods_agree_on_the_sign": "too close to tell"}}, "r²SCAN+rVV10_structure_at_the_top_by_the_tetragonal_structure": {"cell_A": [[10.562, 0.0, 0.0], [0.0, 10.246, 0.0], [0.0, 0.0, 10.286]], "fractional_positions": {"La": "0.9883 0.0054 0.0186; 0.2503 0.5074 0.2750", "Zr": "0.9959 0.0034 0.5284; 0.0095 0.2460 0.2798; 0.0036 0.2547 0.7733; 0.9906 0.5075 0.0263; 0.9933 0.4973 0.5274; 0.9986 0.7403 0.2854; 0.0069 0.7410 0.7772; 0.2573 0.0038 0.2801; 0.2539 0.0003 0.7726; 0.2397 0.2360 0.0147; 0.2450 0.2452 0.5278; 0.2573 0.4985 0.7745; 0.2549 0.7456 0.0148; 0.2417 0.7445 0.5317; 0.4882 0.0040 0.0268; 0.4910 0.0028 0.5248; 0.5130 0.2395 0.2826; 0.5090 0.2479 0.7727; 0.5053 0.5057 0.0156; 0.4944 0.5058 0.5275; 0.5119 0.7429 0.2774; 0.5060 0.7500 0.7719; 0.7608 0.0065 0.2822; 0.7545 0.0037 0.7733; 0.7349 0.2449 0.0324; 0.7453 0.2454 0.5276; 0.7579 0.5023 0.2736; 0.7587 0.5043 0.7765; 0.7373 0.7518 0.0224; 0.7443 0.7472 0.5247", "O": "0.1481 0.1321 0.1533; 0.1056 0.1091 0.3938; 0.1483 0.1142 0.6416; 0.1144 0.1312 0.8857; 0.0874 0.3735 0.1361; 0.1476 0.3531 0.3980; 0.0933 0.3667 0.6391; 0.1641 0.3681 0.8864; 0.1352 0.6521 0.1420; 0.0980 0.6241 0.4100; 0.1469 0.6161 0.6523; 0.1068 0.6179 0.8978; 0.1714 0.8618 0.3907; 0.0876 0.8631 0.6391; 0.1535 0.8664 0.8888; 0.3950 0.1416 0.1483; 0.3570 0.1338 0.4025; 0.3976 0.1291 0.6525; 0.3533 0.1244 0.8987; 0.4203 0.3829 0.3826; 0.3407 0.3860 0.6286; 0.4164 0.3869 0.8742; 0.4034 0.6354 0.1401; 0.3689 0.6493 0.4101; 0.3971 0.6283 0.6546; 0.3576 0.6257 0.8978; 0.3232 0.9016 0.1168; 0.4229 0.9023 0.3613; 0.3391 0.8882 0.6254; 0.4033 0.8813 0.8768; 0.6398 0.1074 0.1499; 0.6108 0.1097 0.4013; 0.6456 0.1177 0.6475; 0.5990 0.1226 0.9003; 0.5792 0.3572 0.1303; 0.6714 0.3491 0.3729; 0.5923 0.3620 0.6289; 0.6621 0.3704 0.8855; 0.6489 0.6140 0.1415; 0.6088 0.6054 0.3925; 0.6479 0.6164 0.6443; 0.6061 0.6226 0.8915; 0.5751 0.8524 0.1194; 0.6669 0.8520 0.3723; 0.5854 0.8592 0.6243; 0.6522 0.8690 0.8789; 0.8791 0.1479 0.1597; 0.8598 0.1328 0.4057; 0.8997 0.1334 0.6500; 0.8447 0.1422 0.8921; 0.8300 0.3972 0.1175; 0.9119 0.3939 0.3753; 0.8421 0.3862 0.6306; 0.9169 0.3971 0.8736; 0.8953 0.6317 0.1529; 0.8538 0.6347 0.3972; 0.8971 0.6331 0.6468; 0.8524 0.6314 0.9011; 0.8291 0.8806 0.1385; 0.9166 0.8916 0.3795; 0.8309 0.8969 0.6173; 0.8937 0.8768 0.8635", "F": "0.0921 0.8861 0.1740; 0.3414 0.3899 0.1024"}}, "run_times": ["tighter r²SCAN+rVV10 relaxations of the phases in our DFT code, 12 runs (96 atoms): 49 to 160 s each on 8 vCPUs (AMD EPYC 9755, Intel Xeon 6975P-C, Intel Xeon Platinum 8124M).", "one route's r²SCAN+rVV10 relaxations and elastic bands in our DFT code, with starts and steps from PET-MAD, 3 runs (96 atoms): 588 to 1,477 s each on 8 vCPUs (AMD EPYC 9755).", "a search for paths with PET-MAD, and its r²SCAN+rVV10 saddles in our DFT code, 2 runs (96 atoms): 947 to 1,115 s each on 16 vCPUs (AMD EPYC 9755, Intel Xeon 6975P-C).", "r²SCAN+rVV10 single points in our DFT code, with a search for lower electronic states and Bader charges (96 atoms): 2,025 s on 8 vCPUs (AMD EPYC 9755).", "the phases, bands and saddle relaxed again in r²SCAN, in our DFT code, with steps from PET-MAD (96 atoms): 1,465 s on 8 vCPUs (AMD EPYC 9755).", "tighter r²SCAN relaxations of the phases in our DFT code (96 atoms): 271 s on 8 vCPUs (AMD EPYC 9755).", "r²SCAN single points in our DFT code, with a search for lower electronic states (96 atoms): 612 s on 8 vCPUs (AMD EPYC 9755).", "the phases, bands and saddle relaxed again in PBEsol, in our DFT code, with steps from PET-MAD (96 atoms): 1,153 s on 8 vCPUs (AMD EPYC 9755).", "tighter PBEsol relaxations of the phases in our DFT code (96 atoms): 174 s on 8 vCPUs (AMD EPYC 9755).", "PBEsol single points in our DFT code, with a search for lower electronic states (96 atoms): 402 s on 8 vCPUs (Intel Xeon Platinum 8124M).", "the phases, bands and saddle relaxed again in LDA, in our DFT code, with steps from PET-MAD (96 atoms): 1,310 s on 8 vCPUs (AMD EPYC 9755).", "tighter LDA relaxations of the phases in our DFT code (96 atoms): 124 s on 8 vCPUs (AMD EPYC 9755).", "LDA single points in our DFT code, with a search for lower electronic states (96 atoms): 145 s on 8 vCPUs (AMD EPYC 9755).", "HSE06 single points in our DFT code, with a search for lower electronic states (96 atoms): 60 s on one H100.", "r²SCAN+rVV10 single points in our DFT code, with a search for lower electronic states and Berry phases (96 atoms): 2,754 s on 8 vCPUs (Intel Xeon 6975P-C).", "r²SCAN single points in our DFT code, with a search for lower electronic states and Berry phases (96 atoms): 2,287 s on 8 vCPUs (AMD EPYC 9755).", "PBEsol single points in our DFT code, with a search for lower electronic states and Berry phases (96 atoms): 500 s on 8 vCPUs (AMD EPYC 9755).", "LDA single points in our DFT code, with a search for lower electronic states and Berry phases (96 atoms): 483 s on 8 vCPUs (AMD EPYC 9755).", "r²SCAN+rVV10 single points in our DFT code, with a search for lower electronic states, 2 runs (96 atoms): 184 to 261 s each on 8 vCPUs (AMD EPYC 9755)."]}